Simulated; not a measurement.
{"formula": "K2ThSeS2", "space_group": "C2/m", "property": "point defect", "of": {"defect": "N on Se's site"}, "method": {"name": "HSE06 supercell at one k-point, with the atoms held where r²SCAN+rVV10 left them after a search in PBEsol, and corrected for its size", "program": "VASP 6.6.1, with our DFT code for the band gap and the permittivities, and pydefect 0.10.1 for the correction"}, "notes": ["Charges from +3 to −1 were calculated, in a supercell of 48 atoms whose images lie 11.7 Å apart. There, at one mean-value k-point, away from Γ, VASP relaxed 15 defect structures with PBEsol, and then, with r²SCAN+rVV10, the best at each charge that the defect held. A relaxation stops, often at its first step in the second functional, once it is predicted to gain under 4 meV more in the first or 8 meV in the second, and that gain is counted. One that runs out of steps may have up to 50 meV left. The size correction (after Kumagai and Oba) uses a static permittivity of 7.9 to 12.6 by axis.", "Only the nearest neighbours are listed, so longer bonds may be left out.", "The remaining notes are on the crystal's structure and ground state.", "The gap in r²SCAN+rVV10 is typically 20 to 30% too narrow, by our tests."], "caution": "Some of these results are doubtful; see the notes after them.", "values": {"host_band_gap_eV": 3.66, "stable_charges": [2, 1, -1], "transition_levels": [{"charges": "+2/+1", "above_valence_band_eV": 0.49, "below_conduction_band_eV": 3.17}, {"charges": "+1/-1", "above_valence_band_eV": 1.31, "below_conduction_band_eV": 2.35}]}, "structure": {"cell": {"a": 7.461, "b": 12.997, "c": 7.827, "beta": 109.2}, "sites": [["K", "2a", 0, 0, 0], ["K", "2d", 0, 0.5, 0.5], ["K", "4g", 0, 0.3378, 0], ["Th", "4h", 0, 0.1721, 0.5], ["Se", "4i", 0.2124, 0, 0.7196], ["S", "8j", 0.2424, 0.1845, 0.291]], "relaxed_in": "r²SCAN+rVV10", "starting_structure": "a calculated one, made by putting other elements into a structure from the Materials Project or the Crystallography Open Database and relaxing it with the learned potential PET-OMat"}, "ground_state": {"method": "r²SCAN+rVV10", "program": "our DFT code", "energy_above_hull_meV_per_atom": 6, "magnetic_order": "none"}, "notes_on_the_results": {"notes": ["VASP then ran HSE06 on five of the defect's structures and on the perfect cell, with the atoms held. Those are the states that were stable in r²SCAN or might become so, and the hybrid hasn't tested any other charge. The valence-band top is the perfect cell's highest level, moved by r²SCAN's step from its k-point to the true top, and the gap of 3.7 eV is HSE06's by our DFT code. These values leave out spin–orbit coupling, which narrows the ground state's gap by 0.06 eV.", "As the Fermi level rises through the gap, the defect's charge goes from +2 to +1, then −1. (+2/+1) lies 0.49 eV above the valence-band top and 3.17 eV below the conduction-band bottom. (+1/−1) lies 1.31 eV above the valence-band top and 2.35 eV below the conduction-band bottom. It takes more than one electron at once (negative U), and there the charge 0 lies 0.58 eV higher.", "Counting from the valence-band top, the study from r²SCAN+rVV10's energies, in the same gap, has (+2/+1) at 0.46 eV; (+1/−1) at 1.14 eV.", "At a charge of −1, it has 2 Th at 2.21 Å and 2 K at 3.02 to 3.12 Å, where Se had 2 Th at 2.95 Å and 4 K at 3.10 to 3.28 Å (of which 2 K are now 3.88 Å away), and lies 0.7 Å off the site. At a charge of +1, it has 1 Se at 1.96 Å and 2 Th at 2.33 Å, where Se had 2 Th at 2.95 Å and 4 K at 3.10 to 3.28 Å (of which 4 K are now 3.52 to 5.05 Å away), and lies 1.9 Å off the site. At a charge of +2, with one unpaired electron and 88% of the atoms' spin on one N and one Se, it has 1 Se at 1.86 Å and 2 Th at 2.47 Å, where Se had 2 Th at 2.95 Å and 4 K at 3.10 to 3.28 Å (of which 4 K are now 3.61 to 5.07 Å away), and lies 1.9 Å off the site.", "At a charge of +2, HSE06 leaves a force of 0.8 eV/Å, net of any in the perfect cell, on an atom, so that state might gain up to some tenths of an eV by relaxing.", "Much of the conduction-band bottom lies on Th, whose 5f levels r²SCAN+rVV10 misplaces, so the defect's levels are less sure than usual.", "In the study in r²SCAN, the last hole at a charge of +2 is bound hardly more deeply, if at all, than one that traps itself in the perfect crystal, which gains 0.43 eV with its self-interaction avoided. So it may belong or pass to the host, and that charge may not be stable. HSE06 often makes so wide a gap too narrow, by a few tenths of an eV or, in the widest, by over 2 eV, so levels may lie further from one edge or both than is given, and one just inside the true gap may be missed."], "on_the_method": {"known_error": "Only two deep acceptors' levels were checked, which were 0.06 and 0.13 eV deeper than measured."}}, "run_times": {"this_property": ["Our DFT code, r²SCAN single point, 2 runs (12 atoms): 9 s (3×3×3 k-mesh) and 28 s (108 k-points) on 4 vCPUs (Intel Xeon).", "Our DFT code, r²SCAN single point with band energies (12 atoms, 3×3×3 k-mesh, bands at 69 k-points): 14 s on 16 vCPUs (Intel Xeon).", "Our DFT code, r²SCAN single point with band energies, 2 runs (12 atoms): 16 s (3×3×3 k-mesh, bands at 10 k-points) and 23 s (4×4×4 k-mesh, bands at 4 k-points) on 4 vCPUs (Intel Xeon).", "Our DFT code, HSE06 single point with band energies (12 atoms, 20 k-points, bands at 1 k-point): 59 s on 16 vCPUs (Intel Xeon).", "Our DFT code, r²SCAN DFPT Γ-point phonons, permittivity and Born charges with their ground state (12 atoms, 3×3×3 k-mesh, further k-points of its own for the field's response): 19 s on 16 vCPUs (AMD EPYC).", "pydefect, finite-size charge corrections, 25 runs: 2 to 5 s each on 4 vCPUs, summing to 68 s.", "Its runs, timed or not, include those on the perfect crystal, and the semilocal search for the defect's structures."]}}